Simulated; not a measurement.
{"formula": "TlFe2Se2", "space_group": "Cmcm", "property": "magnetic ordering temperature, exchange couplings and magnons", "method": {"name": "r²SCAN linear response, with a classical Monte Carlo", "program": "The DFT code and UppASD 6.0.2", "known_error": "On insulators it came within a fifth of the measured ordering temperature for 10 of 16 in our first test, but within a quarter for only 3 of 11 in a second, where it gave 0.5 to 5 times the measured one."}, "notes": ["These values belong to the calculated collinear order, which may well not be the real one, and another order would have others.", "The spins are turned slightly, with all the electrons free to relax, and the energy is mapped on E = −Σ J e·e over pairs of unit vectors, so a positive J favours parallel spins.", "The response is on a k-mesh of 72 points, with 212 empty bands and a smearing of 0.05 eV.", "The Curie–Weiss temperature is much rougher than an ordering temperature, and can have the wrong sign where couplings compete.", "With the same couplings, quantum spins S would have mean-field and Curie–Weiss temperatures (S + 1)/S times as large as these classical ones.", "For Cr, Mn, Fe and Ni, r²SCAN's couplings are about 1.1 to 1.7 times too strong (judging by Alaei et al., arXiv:2504.15764). Classical spins order too low, which partly hides that in the temperature.", "The values leave out spin–orbit coupling.", "The remaining notes are on the crystal's structure and ground state.", "The ground state's band edges weren't searched for again with spin–orbit coupling, so its gap with that may be too wide. The ground state's two gaps alone don't show whether spin–orbit coupling has inverted the bands.", "In square sheets of Fe in tetrahedra, r²SCAN gives moments that are too large, and often a gap. Real crystals with such sheets are mostly metals, with smaller moments or, as in FeSe and LiFeAs, no magnetic order.", "r²SCAN can choose the wrong magnetic order, or give one to a crystal that really has none.", "r²SCAN puts the magnetic metals Cr, Fe and Co too low in energy beside many of their compounds, so this crystal's energy above the hull may be too high."], "caution": "Some of these results are doubtful; see the notes after them.", "values": {"neel_temperature_K": null}, "structure": {"cell": {"a": 5.534, "b": 14.499, "c": 5.436}, "sites": [["Tl", "4c", 0, 0.2464, 0.25], ["Fe", "8e", 0.2264, 0, 0], ["Se", "4c", 0, 0.5989, 0.25], ["Se", "4c", 0, 0.8839, 0.25]], "relaxed_in": "r²SCAN", "starting_structure": "a calculated one from the Materials Project"}, "ground_state": {"method": "r²SCAN", "program": "dft", "energy_above_hull_meV_per_atom": 26, "magnetic_order": "antiferromagnetic", "kind_of_order_is_decided_in_this_method": false}, "notes_on_the_results": {"notes": ["None of the figures below is given as a value, since r²SCAN gives its sheets of Fe a gap and moments that are probably false, and with those it orders FeTe at ten times its measured temperature.", "In this calculation it is an insulator. That is judged on a k-mesh, between whose points so narrow a gap may close. Its spins are Fe 3.29 μB, with what they induce around them.", "The chief couplings in meV, each with the first atom's number of such neighbours and how their spins lie: Fe–Fe +124.4 (1 at 2.51 Å, parallel), +40.8 (2 at 2.72 Å, parallel), −44.3 (1 at 3.03 Å, opposed), +24.1 (2 at 3.70 Å, parallel), −23.5 (2 at 4.07 Å, opposed), +2.3 (2 at 5.44 Å, parallel), −0.8 (4 at 7.75 Å, opposed), −0.1 (8 at 7.75 Å, half opposed).", "All of one atom's couplings add up to: Fe +352 meV. In such a sum each counts as positive where it favours this order. The model fades them out between 7 and 14 Å, and each sum is of the faded ones, though the chief couplings are given whole. In the model, parallel spins lie 93 meV per spin above this order, with the structure held.", "This order isn't quite stable in the model, but cooling it in UppASD finds nothing that is lower by a thousandth of its energy.", "In a classical Monte Carlo (UppASD) it orders at 644 K, against 1360 K in mean field. In one direction its order has next to no stiffness, since its layers or chains are hardly coupled or since couplings cancel, and a lone layer or chain of such spins never quite orders. So the Monte Carlo's figure is only an estimate: the temperature at which the order spreads across the finite sample that was simulated, or across one of its layers. Whether and where the real crystal orders would depend on its anisotropy and on quantum fluctuations, which are left out. The Curie–Weiss temperature is +642 K.", "Magnons, by UppASD's linear spin-wave theory without anisotropy: their band is 309 meV wide, and long waves travel at 39 km/s in the fastest direction. The long waves' speed in the slowest direction couldn't be settled.", "The remaining notes are on the crystal's structure and ground state.", "The crystal's relaxation began in space group I4/mmm with 5 atoms in the primitive cell, and didn't keep that symmetry.", "The magnetic order is undecided, since the states that were compared may fill their orbitals differently."]}, "run_times": {"this_property": ["r²SCAN single point (20 atoms, 36 k-points, spin-polarised, light settings): 7 s on 16 vCPUs (AMD EPYC).", "r²SCAN single point with exchange couplings (20 atoms, 72 k-points, spin-polarised): 22 min on 16 vCPUs (AMD EPYC).", "UppASD, classical Heisenberg Monte Carlo temperature scan with the model's ground state and spin waves (8 spins and 828 couplings per cell, supercells of some thousands of spins): 28 s on 16 vCPUs (Intel Xeon).", "Together these used 6.1 vCPU-hours."]}}